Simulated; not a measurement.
{"formula": "Ba2CaWO6", "space_group": "I4/m", "property": "point defect", "of": {"defect": "O vacancy", "site": ["O", "4e", 0, 0, 0.2716]}, "method": {"name": "DD-RSH-CAM supercell at one k-point, with the atoms held where r²SCAN left them after a search in PBEsol, and corrected for its size, with a higher spin's energy counted from its closed shell's by a second code", "program": "VASP 6.6.1, with our DFT code for the band gap and the permittivities, our DFT code for the energy of a higher spin against its closed shell, and pydefect 0.10.1 for the correction", "known_error": "Seven anion vacancies' levels were 0.2 eV from measured ones on average. None of those checks against measurement had a state whose energy was counted from its closed shell's by a second code, as one is here."}, "notes": ["The remaining notes are on the crystal's structure and ground state.", "In a wide-gap oxide of Ti, V, Nb, Ta, Mo or W, the gap in r²SCAN is typically 0 to 15% below the measured edge of absorption, by our tests."], "caution": "Some of these results are doubtful; see the notes after them.", "values": {"host_band_gap_eV": 5.58, "stable_charges": [2, 1, 0], "further_charges_may_be_stable": true, "transition_levels": [{"charges": "+2/+1", "above_valence_band_eV": 4.53, "below_conduction_band_eV": 1.05}, {"charges": "+1/0", "above_valence_band_eV": 4.68, "below_conduction_band_eV": 0.9}]}, "structure": {"cell": {"a": 5.928, "c": 8.44}, "sites": [["Ba", "4d", 0, 0.5, 0.25], ["Ca", "2a", 0, 0, 0], ["W", "2b", 0, 0, 0.5], ["O", "4e", 0, 0, 0.2716], ["O", "8h", 0.2442, 0.2998, 0]], "relaxed_in": "r²SCAN", "starting_structure": "a measured one from the Crystallography Open Database"}, "ground_state": {"method": "r²SCAN", "program": "our DFT code", "energy_above_hull_meV_per_atom": 0, "magnetic_order": "none"}, "notes_on_the_results": {"notes": ["Charges from +2 to 0 were calculated, in a supercell of 60 atoms whose images lie 10.3 Å apart. There, at one mean-value k-point, away from Γ, VASP relaxed eight defect structures with PBEsol, and then, with r²SCAN, the best at each charge that the defect held. A relaxation stops, often at its first step in the second functional, once it is predicted to gain under 4 meV more in the first or 8 meV in the second, and that gain is counted. One that runs out of steps may have up to 50 meV left. The size correction (after Kumagai and Oba) uses a static permittivity of 24 to 27 by axis. Of two sites it is on the one that is lowest at a charge of +2, by 0.02 eV in PBEsol. Its other charges were started only there, and on another site its levels may differ.", "VASP then ran DD-RSH-CAM on four of the defect's structures and on the perfect cell, with the atoms held. Those are the states that were stable in r²SCAN or might become so, and the hybrid hasn't tested any other charge. The valence-band top is the perfect cell's highest level, moved by r²SCAN's step from its k-point to the true top, and the gap of 5.6 eV is DD-RSH-CAM's by our DFT code. These values leave out spin–orbit coupling, which narrows the ground state's gap by 0.02 eV. DD-RSH-CAM's share of exact exchange falls from 100% at short range to 24% at long range, which is the inverse of the crystal's electronic permittivity, and is half way between at 0.3 Å. Where a band edge is made of d levels whose shell isn't full, DD-RSH-CAM's gap can be far too wide: by 1 to 3 eV in the monoxides from MnO to NiO (Liu et al., 2020, J. Phys.: Condens. Matter 32, 015502). In our tests it is 0.7 eV too wide in TiO₂, whose shell is empty, and in LiCoO₂, whose cobalt has no moment, it is 6.5 eV where HSE06 gives 4.2.", "As the Fermi level rises through the gap, the defect's charge goes from +2 to +1, then 0. (+2/+1) lies 4.53 eV above the valence-band top and 1.05 eV below the conduction-band bottom. (+1/0) lies 4.68 eV above the valence-band top and 0.90 eV below the conduction-band bottom. No negative state was found to be stable in the gap.", "Counting from the valence-band top, the study from r²SCAN's energies, in HSE06's gap of 4.3 eV, has (+2/+1) at 3.47 eV; (+1/0) unsettled at 4.19 eV. That puts (+2/+1) 0.85 eV below HSE06's conduction-band bottom. That study's energy at a charge of +1 isn't plain r²SCAN's, whose self-interaction tends to spread a carrier. The trapped electron's energy is taken from its orbital, as calculated in the same structure without that carrier.", "At a charge of +2, its nearest W (at first 1.93 Å away) moves about 0.1 Å outwards, and its nearest Ca (at first 2.29 Å away) moves about 0.05 Å outwards. At a charge of +1, with one unpaired electron and 84% of the atoms' spin on one W, its nearest W (at first 1.93 Å away) moves about 0.2 Å outwards, and its nearest Ca (at first 2.29 Å away) moves about 0.05 Å outwards. At a charge of 0, with two unpaired electrons and 52% of the atoms' spin on one W, its nearest W (at first 1.93 Å away) moves by under 0.05 Å on average, and its nearest Ca (at first 2.29 Å away) moves by under 0.05 Å on average.", "Where a closed shell's last filled and first empty orbitals lay close in energy and were at least partly localised, our DFT code relaxed it in r²SCAN both without spin and as a triplet. For the charge of 0, where they lay 0.75 eV apart, the triplet was then relaxed in VASP too, and there it lies 0.03 eV lower than the closed shell, and so takes its place. So the spin at 0 is unsure in r²SCAN. Our DFT code then ran DD-RSH-CAM on both spins, each held at its own structure in r²SCAN. The higher spin's energy is VASP's for the closed shell plus our DFT code's difference, and its atoms' spins are our DFT code's, by Hirshfeld's partition. In DD-RSH-CAM the triplet at 0 is 0.18 eV lower than the closed shell, and takes its place. No state with opposed spins and no net moment was sought.", "With self-interaction taken out, the study in r²SCAN traps an electron 0.85 eV from the conduction-band bottom, at a charge of +1. Methods can differ by half an eV or more on such a carrier, even on one structure.", "No run was made at a negative charge, since the search stops where PBEsol shows no level of the defect's own for more electrons, so such a state isn't ruled out.", "Each charge's spin was chosen at a k-point that splits degenerate levels, and in PBEsol unless another came close there or a triplet was run as above, so a higher one may be the true one.", "The charge +1 is stable by only 0.07 eV, which is within this method's error, so it may not be stable at all."]}, "run_times": {"this_property": ["Our DFT code, r²SCAN DFPT permittivity and Born charges with their ground state (10 atoms, 4×4×4 k-mesh, further k-points of its own for the field's response): 8 s on 16 vCPUs (AMD EPYC).", "Our DFT code, RPA@r²SCAN dielectric matrix at one q-point with its ground state (10 atoms, 4 k-points, 1,331 empty bands, 150 eV screening cutoff): 17 s on 16 vCPUs (AMD EPYC).", "Our DFT code, DD-RSH-CAM single point (10 atoms, 4×4×4 k-mesh): 26 s on 16 vCPUs (AMD EPYC).", "Our DFT code, DD-RSH-CAM's screened stand-in single point with band energies (10 atoms, 4×4×4 k-mesh, bands at 1 k-point): 30 s on 16 vCPUs (AMD EPYC).", "Our DFT code, HSE06 single point with band energies (10 atoms, 4×4×4 k-mesh, bands at 1 k-point): 28 s on 16 vCPUs (AMD EPYC).", "Our DFT code, r²SCAN single point with band energies (10 atoms, 5×5×5 k-mesh, bands at 4 k-points): 5 s on 4 vCPUs (AMD EPYC).", "Our DFT code, r²SCAN DFPT Γ-point phonons, permittivity and Born charges with their ground state (10 atoms, 4×4×4 k-mesh, further k-points of its own for the field's response): 15 s on 16 vCPUs (AMD EPYC).", "pydefect, finite-size charge corrections, 13 runs: 2 to 3 s each on 4 vCPUs, summing to 29 s.", "Our DFT code, r²SCAN relaxation of a supercell's atoms, to compare its spins, 2 runs (59 atoms, 1 k-point): 2.5 min (3 steps) and 16 min (spin-polarised, 8 steps) on 4 vCPUs (Intel Xeon).", "Our DFT code, DD-RSH-CAM single point of a supercell, to compare its spins, 2 runs (59 atoms, 1 k-point): 9.4 min and 16 min (spin-polarised) on 4 vCPUs (Intel Xeon).", "Its runs, timed or not, include those on the perfect crystal, and the semilocal search for the defect's structures."]}}